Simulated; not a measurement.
{"film": "amorphous In–Ga–Zn oxide (In:Ga:Zn = 2:2:1)", "defect": "one added H", "series": "Added H atoms in amorphous In–Ga–Zn oxide (In:Ga:Zn = 2:2:1), from site to site", "method": "Plane-wave PAW DFT in our DFT code, at the one k-point (¼, ¼, ¼) and at the film's own fixed lattice. r²SCAN found the structures, with the middle of a smooth cutoff at 330 eV in the searches and then at 540 eV. HSE06, DD-PBE0 and HISS are single points at those structures, at 510 eV. DD-PBE0 has 1/ε∞ = 0.278 of exact exchange, by the film's calculated ε∞, and HISS is a double range-separated hybrid. An even number of electrons was relaxed without spin, and then tested for a lower magnetic state in r²SCAN, but in the hybrids only at saddles with a narrow gap. \"HSE06, relaxed\" is no single point, but has each structure converged again in HSE06. At each charge DFT relaxed starting structures about the site, and for a full shell that stayed there a learned potential proposed more. The lowest form at the site was taken, which needn't be the lowest in the cell. Where hops were searched, it then settled, step by step, into any lower minimum that it reaches with its electrons kept, either over less than 0.2 eV or, if that minimum is no hop away, by a way no higher than its lowest hop. Values are for the settled form unless they say otherwise. H was searched throughout one sphere, of radius 3.5 Å about an O, so its forms lie at different places. At +1 it's a hydroxyl. At −1 it was searched as H⁻ on metal, and separately as a hydroxyl beside two electrons that metals trap within 4.2 Å of the H, and a level takes the lower of those in each method unless it says otherwise. That second search mostly began by drawing two metals together as the O between them made way. It had no learned potential, hops or settling, so how fast its form arises is unknown, and charge 0 wasn't started from it. A hop moves an O or H by over 1.5 Å to another site, or changes what an H is bonded to. It keeps any trapped electrons at every minimum and saddle on its way, and in r²SCAN has a barrier back of at least 0.15 eV. Its barrier is r²SCAN's highest saddle over the start, with no zero-point energy or correction for images. Where it has several, those within 0.1 eV of that one were tested too, and some lower ones, as where its prefactor is large. Its rate adds the waiting time over any of them that lengthens the wait by a quarter or more in some method. An untested one may still be the slowest. A rate is along that one way, and counts no time in any minimum but the start. A hop's end may fall further. A single hop may be undone, so these aren't the activation energies of diffusion. Climbing-image nudged elastic bands (NEBs) ran towards the likeliest neighbouring minima. A saddle was sought at each hump, and any that converged was relaxed down both sides, until saddles, or NEBs with no hump, joined the two ends, or a few rounds had run. The lowest hops found are given, with each sort of end in turn. Rates are from harmonic transition-state theory with quantum modes and no thermal expansion, times Skodje and Truhlar's tunnelling factor for a parabolic barrier. A prefactor is one saddle's rate divided by exp(−barrier/kT), so it includes the zero-point energy, which the barrier leaves out. Every method's rate has r²SCAN's prefactor, in which any other mode within 15 cm⁻¹ of zero counts as 15. The modes are the whole cell's, at the lower cutoff. Structures and charges are r²SCAN's. In, Ga and Zn count as bonded to O within 2.65, 2.35 and 2.5 Å, and to H within 2.45, 2.2 and 2.25. A bond to O is broken or made if it passes that by 0.15 Å on both sides. Coordinates are in Å from the O, the vacant site, the H or the middle of two H.", "film's_making": "The film is modelled by 8 cubic, periodic and stoichiometric cells of 168 atoms, with no surface and no hydrogen of their own. A learned potential cooled each from a melt, at 10 K/ps from 1,900 to 700 K, at no pressure. r²SCAN relaxed the cells to zero pressure, though a cube keeps a shear stress of about 1 GPa, and aged them: it put a vacancy (neutral, and +2) or a proton at each O, or a hydride beside each metal atom, relaxed, undid that and relaxed again, and kept any form that was over 0.04 eV lower with no O–O or metal–metal bond. A wider search can still find lower ones. A sputtered or ALD film isn't made so, and its structure may differ.", "known_errors": "At 34 sites r²SCAN's search was repeated with twice the effort and another seed. Of their 50 lowest barriers, 37 stayed within 0.05 eV. The rest moved by a median of 24%, and three several-fold, mostly as the defect began in another form. At the full cutoff and with opposite finite differences, 12 hops' r²SCAN prefactors moved by 0.08 of a decade (root mean square; 20%), but the harmonic approximation itself wasn't tested. Converged again in cells eight times as large, in r²SCAN at the lower cutoff, 61 barriers moved by 0.10 eV (root mean square; 12% of their mean), and most where the defect rearranges the film widely. Nine more had saddles whose filled level lay over r²SCAN's conduction edge or within 0.3 eV of it, and at least four of those ionised. Even with their electrons kept at the defect, the nine fell by 25% on average (17% in HSE06 at those structures), and two by over 75%. At the same structures, 31 r²SCAN barriers differed in VASP by 0.05 eV (root mean square; 6%). Against the RPA at the same structures, 36 barriers of defects with H were on average 12% lower in r²SCAN, and 7 to 8% in HSE06 and DD-PBE0, while HISS's scattered by 12%. For 24 of bare vacancies, the root mean square difference was 5% in HSE06 and DD-PBE0, 10% in r²SCAN and 14% in HISS. ", "lab_check": "We found no measurement of single hops in a film, or of H⁻'s, so only H⁺'s long-range diffusion was tested. For H⁺ in crystalline In₂O₃, HSE06's diffusivity at 450 °C was 6 times the measured one, within our bar of 30 times, but its activation energy was 44% (0.21 eV) too high, which misses our bar of 25%. In amorphous InGaZnO₄, HSE06's diffusivity (a geometric mean of eight cells) was off from four measured ones by a factor of 12 (from the logarithms' root mean square), within the bar of 30, being about 12 times too low at 100 °C and 19 times too high at 400. Its activation energy was 54% (0.44 eV) over the slope through those four, which misses the bar of 25%, and the other methods' were 46 to 68% over. The search was widened after the first comparison, in which HSE06 had a factor of 14 and 61%. The four are from one study, by way of a later paper's figure, of films rich in H whose ratio we took to be 1:1:1, and don't lie on one line: deuterium's slope up to 200 °C is 0.89 eV, and H's from 300 °C is 1.29. In crystalline ZnO, where we set no bar as measured slopes disagree, HSE06's diffusivity at 300 °C was about 85 times two measured ones, which traps may lower. Models of films' anneals and transistors' drift that were built on like calculations have missed their tests against measurements.", "cell": {"atoms": "In28 Ga28 Zn14 O98", "side_Å": 13.03, "film's_density_g/cm³": 5.88}, "site": "cell 6, site 107, an O that was chosen at random, apart from its cell's others", "charges": [{"charge": "+1", "start": {"hydrogen_is": "a hydroxyl", "hydrogen": [{"nearest_O_Å": 0.997, "next_O_Å": 1.73, "between_those_O_Å": 2.69, "nearest_O's_metals": "Ga at 1.87 Å (4 O), Ga at 2.05 Å (5 O)", "Bader_charge_e": 0.6}]}, "search": "31 relaxations at neighbouring places, 55 NEBs and 47 saddles", "hops": [{"hop": "the proton moves to another O", "saddles_on_the_way": 1, "H_moves_Å": [4.1], "film's_change": {"furthest_move": "Zn by 0.68 Å", "move_over_0.5_Å": "1 Zn and 1 O", "bonds_broken": "1 Zn–O", "bonds_made": "1 In–O and 1 Zn–O"}, "saddle": {"its_unstable_mode_moves_most": "H", "hydrogen": [{"nearest_O_Å": 1.2, "next_O_Å": 1.23, "between_those_O_Å": 2.43, "nearest_O's_metals": "Ga at 1.99 Å (5 O), In at 2.21 Å (5 O), In at 2.32 Å (6 O)", "Bader_charge_e": 0.61}], "atoms_within_3.5_Å_of_the_moving_H_xyz": "H 0.00 0.00 0.00; O 0.55 0.05 1.06; O -0.44 -0.01 -1.15; Zn 0.51 -1.99 -0.67; Ga -2.26 -0.11 -0.91; Ga 0.09 2.03 -1.34; In -1.02 1.39 1.86; O 1.80 1.25 -1.27; O -2.35 -0.04 0.95; O -0.99 2.46 0.13; In 2.73 0.22 0.30; O -0.66 -2.82 0.60; O 2.49 -1.80 -0.64; Ga 1.14 -0.39 2.92", "imaginary_wavenumber_cm⁻¹": 679}, "end": {"hydrogen_is": "a hydroxyl", "hydrogen": [{"nearest_O_Å": 0.977, "next_O_Å": 1.91, "between_those_O_Å": 2.85, "nearest_O's_metals": "Ga at 1.95 Å (5 O), In at 2.22 Å (6 O), In at 2.55 Å (6 O)", "Bader_charge_e": 0.59}]}, "end_over_the_start_eV": {"r²SCAN": 0.23, "HSE06": 0.32, "DD-PBE0": 0.36, "HISS": 0.44, "HSE06, relaxed": 0.31}, "barrier_eV": {"r²SCAN": 0.48, "HSE06": 0.56, "DD-PBE0": 0.6, "HISS": 0.69, "HSE06, relaxed": 0.56}, "barrier's_range_across_methods": {"eV": 0.21, "percent_of_their_mean": 37}, "zero-point_change_eV": -0.16, "rates": {"100 °C": {"prefactor_THz": 930.0, "log10_of_the_rate_per_second": {"r²SCAN": 8.5, "HSE06": 7.4, "DD-PBE0": 6.9, "HISS": 5.7, "HSE06, relaxed": 7.4}, "range_in_decades": 2.8, "H's_rate_over_D's": 3.7}, "250 °C": {"prefactor_THz": 270.0, "log10_of_the_rate_per_second": {"r²SCAN": 9.8, "HSE06": 9.0, "DD-PBE0": 8.7, "HISS": 7.8, "HSE06, relaxed": 9.0}, "range_in_decades": 2.0, "H's_rate_over_D's": 2.6}, "400 °C": {"prefactor_THz": 140.0, "log10_of_the_rate_per_second": {"r²SCAN": 10.6, "HSE06": 9.9, "DD-PBE0": 9.7, "HISS": 9.0, "HSE06, relaxed": 10.0}, "range_in_decades": 1.6, "H's_rate_over_D's": 2.1}}}, {"hop": "the proton moves to another O", "saddles_on_the_way": 1, "H_moves_Å": [1.78], "film's_change": {"furthest_move": "O by 2.01 Å", "move_over_0.5_Å": "4 O, 2 Ga, 3 In and 2 Zn", "bonds_broken": "1 In–O and 2 Zn–O", "bonds_made": "4 In–O and 1 Zn–O"}, "saddle": {"its_unstable_mode_moves_most": "H", "hydrogen": [{"nearest_O_Å": 1.196, "next_O_Å": 1.25, "between_those_O_Å": 2.42, "nearest_O's_metals": "Ga at 1.88 Å (4 O), Zn at 2.10 Å (5 O), Zn at 2.20 Å (4 O)", "Bader_charge_e": 0.62}], "atoms_within_3.5_Å_of_the_moving_H_xyz": "H 0.00 0.00 0.00; O 0.15 -1.18 -0.13; O -0.24 1.12 0.51; Zn 0.86 -0.71 1.89; Ga -1.63 -1.77 -0.27; Ga -1.94 1.03 1.19; Zn 0.98 -1.67 -2.00; O -2.61 -0.63 0.74; Ga 0.40 2.97 0.74; O -1.94 -1.43 -2.04; O 2.71 -0.69 -1.64; O 2.16 2.28 0.91; O -2.38 1.56 -1.72; O 0.58 -0.24 -3.29; O -0.36 -1.88 2.76; O 2.87 -0.78 1.59; In -1.44 0.36 -3.14; Ga 2.05 0.68 -2.73; O 1.01 0.81 3.24", "imaginary_wavenumber_cm⁻¹": 805}, "end": {"hydrogen_is": "a hydroxyl", "hydrogen": [{"nearest_O_Å": 0.999, "next_O_Å": 1.8, "between_those_O_Å": 2.79, "nearest_O's_metals": "Ga at 1.89 Å (4 O), Zn at 2.16 Å (5 O), In at 2.34 Å (5 O)", "Bader_charge_e": 0.63}]}, "end_over_the_start_eV": {"r²SCAN": -0.21, "HSE06": -0.07, "DD-PBE0": -0.04, "HISS": 0.05, "HSE06, relaxed": -0.08}, "barrier_eV": {"r²SCAN": 0.49, "HSE06": 0.53, "DD-PBE0": 0.56, "HISS": 0.6, "HSE06, relaxed": 0.53}, "barrier's_range_across_methods": {"eV": 0.1, "percent_of_their_mean": 19}, "zero-point_change_eV": -0.13, "rates": {"100 °C": {"prefactor_THz": 360.0, "log10_of_the_rate_per_second": {"r²SCAN": 7.9, "HSE06": 7.3, "DD-PBE0": 7.1, "HISS": 6.5, "HSE06, relaxed": 7.4}, "range_in_decades": 1.4, "H's_rate_over_D's": 4.2}, "250 °C": {"prefactor_THz": 110.0, "log10_of_the_rate_per_second": {"r²SCAN": 9.3, "HSE06": 8.9, "DD-PBE0": 8.7, "HISS": 8.3, "HSE06, relaxed": 8.9}, "range_in_decades": 1.0, "H's_rate_over_D's": 2.8}, "400 °C": {"prefactor_THz": 62.0, "log10_of_the_rate_per_second": {"r²SCAN": 10.1, "HSE06": 9.8, "DD-PBE0": 9.6, "HISS": 9.3, "HSE06, relaxed": 9.8}, "range_in_decades": 0.8, "H's_rate_over_D's": 2.2}}}, {"hop": "the proton moves to another O", "saddles_on_the_way": 2, "H_moves_Å": [2.45], "film's_change": {"furthest_move": "O by 1.30 Å", "move_over_0.5_Å": "7 O and 2 Ga", "bonds_broken": "1 In–O and 1 Ga–O", "bonds_made": "2 In–O, 3 Ga–O and 1 Zn–O"}, "saddle": {"its_unstable_mode_moves_most": "H", "hydrogen": [{"nearest_O_Å": 1.22, "next_O_Å": 1.27, "between_those_O_Å": 2.49, "nearest_O's_metals": "Ga at 1.93 Å (4 O), Ga at 2.01 Å (5 O), Zn at 2.18 Å (6 O)", "Bader_charge_e": 0.63}], "atoms_within_3.5_Å_of_the_moving_H_xyz": "H 0.00 0.00 0.00; O 0.82 -0.46 -0.78; O -0.73 0.55 0.88; Zn 0.04 -1.07 2.28; O -0.31 -2.47 0.58; Ga 2.32 -1.25 0.14; Ga 0.70 0.58 -2.49; O 1.58 1.80 1.32; Ga -0.14 2.55 1.09; Zn -0.05 -2.15 -1.86; O 1.27 2.11 -1.49; Ga -2.50 0.51 1.49; Ga 2.58 1.71 -0.27; O 2.11 -1.17 1.98; Ga -2.12 -2.37 0.21; O -2.23 -1.91 -1.61; O -0.32 -0.80 -3.28", "imaginary_wavenumber_cm⁻¹": 1013}, "end": {"hydrogen_is": "a hydroxyl", "hydrogen": [{"nearest_O_Å": 0.984, "next_O_Å": 1.96, "between_those_O_Å": 2.92, "nearest_O's_metals": "Ga at 2.09 Å (5 O), Ga at 2.13 Å (5 O), Zn at 2.18 Å (5 O)", "Bader_charge_e": 0.61}]}, "end_over_the_start_eV": {"r²SCAN": 0.31, "HSE06": 0.44, "DD-PBE0": 0.48, "HISS": 0.62, "HSE06, relaxed": 0.43}, "barrier_eV": {"r²SCAN": 0.54, "HSE06": 0.7, "DD-PBE0": 0.75, "HISS": 0.95, "HSE06, relaxed": 0.71}, "barrier's_range_across_methods": {"eV": 0.41, "percent_of_their_mean": 56}, "zero-point_change_eV": -0.21, "rates": {"100 °C": {"prefactor_THz": 550.0, "log10_of_the_rate_per_second": {"r²SCAN": 7.4, "HSE06": 5.3, "DD-PBE0": 4.6, "HISS": 1.9, "HSE06, relaxed": 5.1}, "range_in_decades": 5.5, "H's_rate_over_D's": 2.7}, "250 °C": {"prefactor_THz": 140.0, "log10_of_the_rate_per_second": {"r²SCAN": 8.9, "HSE06": 7.4, "DD-PBE0": 6.9, "HISS": 5.0, "HSE06, relaxed": 7.2}, "range_in_decades": 4.0, "H's_rate_over_D's": 2.2}, "400 °C": {"prefactor_THz": 68.0, "log10_of_the_rate_per_second": {"r²SCAN": 9.8, "HSE06": 8.6, "DD-PBE0": 8.2, "HISS": 6.7, "HSE06, relaxed": 8.5}, "range_in_decades": 3.1, "H's_rate_over_D's": 2.0}}}], "notes": ["It also shifts to and from a neighbouring place, over less than 0.2 eV and with too low a barrier back to count as a hop."]}, {"charge": "−1", "start": {"hydrogen_is": "H on metal", "hydrogen": [{"nearest_O_Å": 2.396, "its_metals": "Ga at 1.75 Å (4 O), Zn at 1.85 Å (4 O), In at 2.04 Å (5 O)", "Bader_charge_e": -0.48}]}, "search": "22 relaxations at neighbouring places, 18 NEBs and 26 saddles", "ionising": "It can give electrons to the conduction band, as it becomes a hydroxyl. In r²SCAN the lowest such way found has its top 1.05 eV over the start. That is only an upper bound, and has no rate, since the band lies well over its true edge at this k-point.", "hops": [{"hop": "H moves among the metals", "saddles_on_the_way": 1, "H_moves_Å": [1.66], "film's_change": {"furthest_move": "O by 1.68 Å", "move_over_0.5_Å": "4 O, 3 Zn, 1 Ga and 1 In", "bonds_broken": "4 In–O and 3 Zn–O", "bonds_made": "2 In–O and 1 Zn–O"}, "saddle": {"its_unstable_mode_moves_most": "O", "hydrogen": [{"nearest_O_Å": 2.443, "its_metals": "Zn at 1.66 Å (3 O), In at 1.82 Å (5 O)", "Bader_charge_e": -0.44}], "moving_O's_metals": "Ga at 1.83 Å (4 O), Ga at 1.86 Å (4 O), In at 2.27 Å (5 O)", "atoms_within_3.5_Å_of_the_moving_O_xyz": "O 0.00 0.00 0.00; Ga 0.56 -0.46 1.68; Ga -0.42 -0.90 -1.57; In 1.09 1.69 -1.05; O 0.28 0.48 -2.60; H 2.41 1.20 0.10; O -0.09 2.82 0.37; O 0.09 -2.31 1.72; O -2.27 -1.03 -1.46; O -0.27 0.69 2.82; O 0.20 -2.59 -1.49; In -3.16 0.10 0.03; Zn 3.18 -0.24 0.41; O 2.34 -0.57 2.15", "imaginary_wavenumber_cm⁻¹": 35}, "end": {"hydrogen_is": "H on metal", "hydrogen": [{"nearest_O_Å": 2.491, "its_metals": "Zn at 1.65 Å (3 O), In at 1.83 Å (4 O)", "Bader_charge_e": -0.46}]}, "end_over_the_start_eV": {"r²SCAN": 0.05, "HSE06": 0.0, "DD-PBE0": -0.02, "HISS": -0.21, "HSE06, relaxed": -0.01}, "barrier_eV": {"r²SCAN": 0.33, "HSE06": 0.31, "DD-PBE0": 0.3, "HISS": 0.17, "HSE06, relaxed": 0.3}, "barrier's_range_across_methods": {"eV": 0.16, "percent_of_their_mean": 55}, "zero-point_change_eV": 0.04, "rates": {"100 °C": {"prefactor_THz": 1.5, "log10_of_the_rate_per_second": {"r²SCAN": 7.8, "HSE06": 8.0, "DD-PBE0": 8.1, "HISS": 9.9, "HSE06, relaxed": 8.1}, "range_in_decades": 2.1, "H's_rate_over_D's": 1.0}, "250 °C": {"prefactor_THz": 2.0, "log10_of_the_rate_per_second": {"r²SCAN": 9.2, "HSE06": 9.4, "DD-PBE0": 9.4, "HISS": 10.7, "HSE06, relaxed": 9.4}, "range_in_decades": 1.5, "H's_rate_over_D's": 1.0}, "400 °C": {"prefactor_THz": 2.4, "log10_of_the_rate_per_second": {"r²SCAN": 9.9, "HSE06": 10.1, "DD-PBE0": 10.1, "HISS": 11.1, "HSE06, relaxed": 10.1}, "range_in_decades": 1.2, "H's_rate_over_D's": 1.0}}}, {"hop": "H moves among the metals", "saddles_on_the_way": 4, "at_the_highest": "a rearrangement on the way", "H_moves_Å": [2.96], "film's_change": {"furthest_move": "O by 2.44 Å", "move_over_0.5_Å": "13 O, 4 Zn, 3 Ga and 3 In", "bonds_broken": "3 In–O, 2 Ga–O and 9 Zn–O", "bonds_made": "5 In–O, 2 Ga–O and 4 Zn–O"}, "saddle": {"its_unstable_mode_moves_most": "O", "hydrogen": [{"nearest_O_Å": 2.416, "its_metals": "Ga at 1.69 Å (4 O), In at 2.06 Å (5 O)", "Bader_charge_e": -0.45}], "moving_O's_metals": "Zn at 1.98 Å (4 O), Ga at 1.98 Å (5 O), Zn at 2.03 Å (5 O), In at 2.41 Å (5 O)", "atoms_within_3.5_Å_of_the_moving_O_xyz": "O 0.00 0.00 0.00; Zn -0.25 -0.46 1.91; Ga 0.51 -1.22 -1.48; Zn 1.69 1.13 -0.04; In -1.23 1.39 -1.53; O -0.65 -0.27 -2.60; O 2.24 0.03 -1.67; O 0.69 2.23 -1.55; O -0.29 -2.80 -0.80; O -0.69 1.14 2.78; O 2.67 0.52 1.57; O -1.14 -2.16 2.03; In -2.13 -2.63 0.30", "imaginary_wavenumber_cm⁻¹": 31}, "end": {"hydrogen_is": "H on metal", "hydrogen": [{"nearest_O_Å": 2.545, "its_metals": "Ga at 1.66 Å (4 O), Zn at 1.90 Å (4 O)", "Bader_charge_e": -0.45}]}, "end_over_the_start_eV": {"r²SCAN": -0.33, "HSE06": -0.45, "DD-PBE0": -0.51, "HISS": -0.83, "HSE06, relaxed": -0.48}, "barrier_eV": {"r²SCAN": 0.73, "HSE06": 0.62, "DD-PBE0": 0.57, "HISS": 0.31}, "barrier's_range_across_methods": {"eV": 0.42, "percent_of_their_mean": 75}, "zero-point_change_eV": 0.11, "rates": {"100 °C": {"prefactor_THz": 0.013, "log10_of_the_rate_per_second": {"r²SCAN": 0.2, "HSE06": 1.8, "DD-PBE0": 2.4, "HISS": 5.9}, "range_in_decades": 5.7, "H's_rate_over_D's": 1.0}, "250 °C": {"prefactor_THz": 0.024, "log10_of_the_rate_per_second": {"r²SCAN": 3.3, "HSE06": 4.4, "DD-PBE0": 4.8, "HISS": 7.4}, "range_in_decades": 4.1, "H's_rate_over_D's": 1.0}, "400 °C": {"prefactor_THz": 0.03, "log10_of_the_rate_per_second": {"r²SCAN": 5.0, "HSE06": 5.8, "DD-PBE0": 6.2, "HISS": 8.2}, "range_in_decades": 3.2, "H's_rate_over_D's": 1.0}}, "notes": ["At the saddle, a run in relaxed HSE06 failed."]}]}], "note_on_the_runs": "A run of rough relaxations has up to four, with the time of all and the steps of the longest.", "run_times": ["rough r²SCAN relaxations of a search, in our DFT code, 15 runs (169 atoms): 97 to 552 s each on 8 vCPUs (AMD EPYC).", "rough r²SCAN bands, with their saddles and descents, in our DFT code, 73 runs (169 atoms): 169 to 3,208 s each on 8 vCPUs (AMD EPYC).", "r²SCAN saddle search and single point, in our DFT code, 6 runs (169 atoms): 246 to 1,325 s each on 8 vCPUs (AMD EPYC).", "single points in HSE06, DD-PBE0, HISS, with the search for lower states, in our DFT code, 10 runs (169 atoms): 39 to 63 s each on one H200.", "HSE06 saddle search and single point, in our DFT code, 4 runs (169 atoms): 31 to 35 s each on one H200.", "r²SCAN relaxation and single point, in our DFT code, 5 runs (169 atoms): 216 to 310 s each on 8 vCPUs (AMD EPYC).", "HSE06 relaxation and single point, in our DFT code, 5 runs (169 atoms): 22 to 31 s each on one H200.", "the whole cell's rough r²SCAN force constants, by finite differences, in our DFT code, 7 runs (169 atoms): 183 to 218 s each on one H200.", "the whole cell's rough r²SCAN force constants, by finite differences, in our DFT code, 3 runs (169 atoms): 199 to 319 s each on one H100.", "single points in r²SCAN, HSE06, DD-PBE0, HISS, with the search for lower states, in our DFT code, 4 runs (169 atoms): 41 to 101 s each on one H100."]}